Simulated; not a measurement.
{"formula": "TiTa2S4", "space_group": "C2/m", "property": "band gap", "method": {"name": "HSE06, without phonons or spin–orbit coupling", "program": "dft", "known_error": "In our tests HSE06 left no gap in two magnets that are measured to have one of about 1 eV or more."}, "notes": ["The calculation keeps the crystal's symmetry, so it could miss a gap that needs orbitals or charges to order, or atoms to pair.", "The remaining notes are on the crystal's structure and ground state.", "Without a U, r²SCAN can turn an insulating sulfide or selenide with moments into a metal, as r²SCAN did GaV₄S₈ in our tests, though most such metals had no gap in HSE06 either.", "r²SCAN can give a metal moments that are too large, or that the real one lacks, and can choose the wrong order."], "caution": "The crystal's structure or ground state is in some doubt; see the notes after the results.", "values": {"band_gap_eV": 0.0}, "structure": {"cell": {"a": 13.35, "b": 3.343, "c": 6.029, "beta": 114.57}, "sites": [["Ti", "2a", 0, 0, 0], ["Ta", "4i", 0.2581, 0, 0.316], ["S", "4i", 0.1059, 0, 0.4451], ["S", "4i", 0.361, 0, 0.0203]], "relaxed_in": "r²SCAN", "starting_structure": "a guess, made by putting other elements into a known structure and scaling its cell"}, "ground_state": {"method": "r²SCAN", "program": "dft", "energy_above_hull_meV_per_atom": 73, "band_gap_eV": 0.0, "band_gap_with_spin_orbit_eV": 0.0, "magnetic_order": "antiferromagnetic", "kind_of_order_is_decided_in_this_method": false}, "notes_on_the_results": {"notes": ["The remaining notes are on the crystal's structure and ground state.", "The magnetic order is undecided, since the lowest states are too close to rank with confidence.", "In its magnetic order, a distortion shifts atoms by up to 0.09 Å, which is averaged out in the structure that is given."]}, "run_times": {"this_property": ["HSE06 single point with band energies, 2 runs (28 atoms, 32 k-points, bands at 14 k-points, spin-polarised): 98 s to 3.8 min each on 32 vCPUs (AMD EPYC).", "PBEsol+U single point, 6 runs (28 atoms, 6 k-points, spin-polarised): 14 to 95 s each on 4 vCPUs (AMD EPYC), summing to 4.5 min.", "PBEsol+U search for the lowest filling of the orbitals (28 atoms, 6 k-points, spin-polarised, light settings): 6.0 min on 4 vCPUs (AMD EPYC).", "Together these used 3.6 vCPU-hours."]}}